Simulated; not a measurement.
{"step": "Ru(CH2C(CH)CH2)* → Ru* + CH2C(CH)CH2*", "face": "Ru(10-11)", "about": "Part of a network of reactions for the thermal atomic layer deposition of Ru on itself. The slab was cut from the crystal at rev-vdW-DF2's lattice (a = 2.711, c = 4.276 Å), and is 6.5 Å thick, with its lowest 50% of atoms held. In rev-vdW-DF2 its surface energy is 10% above that of the lowest face that was tried, (0001). In rev-vdW-DF2's tests of this slab with Cl, CO and an adatom, a finer k-mesh than the energies' moved an energy of adsorption by up to 0.02 eV (1.0%), a wider cell (where the site was the same) by 0.008 eV (0.4%), and more held layers by 0.09 eV (4.8%), where the percentages are of those energies' mean size.", "method": "Plane-wave PAW DFT in our DFT code. rev-vdW-DF2 made the structures and vibrations, from starts that learned potentials proposed, and r²SCAN+rVV10, optB88-vdW and RPBE are single points on those structures. optB88-vdW is close kin to rev-vdW-DF2, so their agreement shows little, and RPBE has no dispersion, so it binds large fragments too weakly. A star marks what is adsorbed. Each fragment is alone in its cell on a clean face, where a film that grows is crowded and rough. Energies are electronic, with no zero-point energy unless they say so. The slab is Ru56, with its lowest 28 atoms held, in a cell of 0.93 nm² by 25 Å, with a dipole correction. Its k-mesh is 2×2 shifted for structures and 3×3 for energies, which are extrapolated from a Gaussian smearing of 0.2 eV. Each energy had a search for lower electronic states. rev-vdW-DF2's also tested for a magnet, and the other methods have spin only where it found one. Wavenumbers are with the slab held still, so by the reduced mass the stretch of a bond to one of its atoms is too low, by up to about half where that atom is much the lighter. Reactants and products are each at their lowest found, and apart, from runs that aren't among those timed here. Atoms count as bonded within 1.22 times the sum of their covalent radii plus 0.1 Å, and hollows of different stacking aren't told apart.", "search": "The learned potential PET-MAD began 32 scans, and refined the lowest, which it also tried at 24 other places. Another learned potential climbed from 32 copies of the lowest tops. DFT tried 2 of the lowest paths, and a lower one may exist. Moves between sites and conformers are taken to be faster than the step. One calculator jumped between all these structures, which is the likely cause of any warning on its trajectory's energy.", "known_errors": ["Against 15 barriers of small molecules on Ru, Rh, Ir and NiAl, derived from measurements (three are those of functionals that match molecular beams, one of them RPBE), the mean absolute error was 0.41 eV (46% of the mean size) in rev-vdW-DF2, 0.50 (55%) in r²SCAN+rVV10, 0.35 (39%) in optB88-vdW and 0.16 (18%) in RPBE. On average rev-vdW-DF2 put the 7 from the gas 0.56 eV (77%) too low, the 5 splittings on the surface 0.29 eV (31%) too low and the 3 recombinations 0.28 eV (22%) too high. In rev-vdW-DF2, 29 differences between them of over 0.2 eV (0.87 on average) were 58% off, and 86% had the right sign. So rev-vdW-DF2 missed our pass mark (0.2 eV and 25%, with differences under 50% off and 85% right in sign). RPBE met it. Trends between faces are barely tested. No measured case had a halogen, a precursor or a large ligand, or was on Mo or a silicide.", "In all 26 whole reactions that were checked against tabulated enthalpies (of metal halides, carbonyls and RuO₄), all four methods put the way from the gaseous precursor to the film too far uphill, by a mean 1.6 to 1.9 eV a molecule (47% to 57% of the mean size). Their spread doesn't show this error, and how it's shared among the steps is unknown.", "A random 162 steps were searched again on PET-MAD alone, about three times as hard and from another seed. In rev-vdW-DF2 its top was over 0.1 eV lower (about 14% of a typical barrier) in 24, and that much higher in 11. Only 10 of the lower ones were converged saddles that lead to the products, and those were at most 0.5 eV lower.", "As a test of the program alone, VASP made r²SCAN+rVV10 single points on the same structures for 1099 steps of smaller fragments without spin. Its barriers differed from our DFT code's by a mean 0.004 eV (0.6% of their mean size), and by at most 0.03."], "outcome": "The top is a saddle that was converged on DFT's forces, with a negative curvature along its mode. DFT relaxations from its two sides gave the structures before and after it. Those could stop at 0.05 eV/Å, so either may be a shelf and no true minimum. The saddle's mode hardly changes the reacting Ru–C distance, so it's mainly another motion, such as a turn, a slide or an approach to the slab.", "top_above_the_reactants_eV": {"rev-vdW-DF2": 0.84, "r²SCAN+rVV10": 0.89, "optB88-vdW": 0.85, "RPBE": 0.94, "range": "0.10 eV, 11% of their mean size (0.05 eV without RPBE)"}, "reaction_energy_eV": {"rev-vdW-DF2": 0.05, "r²SCAN+rVV10": 0.08, "optB88-vdW": 0.03, "RPBE": 0.12, "range": "0.09 eV, of values near zero (0.05 eV without RPBE)", "signs": "too near zero to tell"}, "rates": {"about": "By transition-state theory, at kT/h over the highest in free energy of the top and the two sides, with no tunnelling, diffusion or count of equivalent paths. Where two fragments meet, a constant is per site, and is to be multiplied by both coverages. The adsorbate's atoms vibrate harmonically on a rigid slab, with imaginary modes and those under 50 cm⁻¹ raised to that, which understates the entropy of what is loosely bound.", "°C": [200, 300, 400], "forward": {"rev-vdW-DF2_zero_point_change_to_the_top_eV": -0.04, "rev-vdW-DF2_prefactor_over_the_top_at_300_°C_per_s": "1.0e+13", "log10_rate_constant_per_s": {"rev-vdW-DF2": [4.4, 6.0, 7.1], "r²SCAN+rVV10": [3.9, 5.5, 6.7], "optB88-vdW": [4.3, 5.8, 6.9], "RPBE": [3.4, 5.1, 6.3], "range": [1.0, 0.9, 0.8], "range_without_RPBE": [0.5, 0.5, 0.4]}}, "backward": {"rev-vdW-DF2_zero_point_change_to_the_top_eV": -0.04, "rev-vdW-DF2_prefactor_over_the_top_at_300_°C_per_s": "4.4e+12", "log10_rate_constant_per_s": {"rev-vdW-DF2": [4.7, 6.1, 7.1], "r²SCAN+rVV10": [4.4, 5.9, 6.9], "optB88-vdW": [4.3, 5.8, 6.8], "RPBE": [4.4, 5.8, 6.9], "range": [0.4, 0.3, 0.3], "range_without_RPBE": [0.4, 0.3, 0.3]}}}, "in_rev-vdW-DF2": {"apart": {"Ru(CH2C(CH)CH2)*": "Ru to 4 Ru; C to 3 Ru; C to 1 Ru (×2)", "Ru*": "Ru to 4 Ru", "CH2C(CH)CH2*": "C to 2 Ru (×2); C to 1 Ru (×2)"}, "along_the_path": {"before": {"eV_against_the_top_on_the_structures_mesh": -0.8, "parting_Ru1–C8_Å": 2.13, "bonded": "Ru to 4 Ru; C to 3 Ru; C to 1 Ru (×2)"}, "top": {"eV_against_the_top_on_the_structures_mesh": 0.0, "parting_Ru1–C8_Å": 2.4, "bonded": "Ru to 4 Ru; C to 2 Ru (×3); C to 1 Ru"}, "after": {"eV_against_the_top_on_the_structures_mesh": -0.3, "parting_Ru1–C8_Å": 3.1, "bonded": "Ru to 4 Ru; C to 3 Ru; C to 1 Ru (×2); C to 2 Ru"}}, "at_the_top": {"bonds_to_the_slab_Å": {"Ru1–Ru(s)": [2.43, 2.46, 2.52, 2.55], "C2–Ru(s)": [2.06, 2.11], "C4–Ru(s)": [2.32, 2.46], "C5–Ru(s)": [2.35, 2.46], "C8–Ru(s)": [2.24]}, "own_bonds_Å": {"C2–C4": 1.48, "C4–C5": 1.47, "Ru1–C8": 2.4, "C4–C8": 1.44}, "bader_charge_e": -0.64, "bader_charges_e": {"Ru1": 0.05, "C2": -0.36, "C4": -0.06, "C5": -0.24, "C8": -0.22}, "work_function_eV": {"clean": 5.2, "with_it": 4.34}, "d_band_centre_of_the_bonded_atoms_when_clean_eV": -1.38, "largest_move_of_a_slab_atom_Å": 0.17, "wavenumbers_cm-1": "106i 76 133 150 177 197 262 329 393 455 470 534 575 617 712 805 849 897 969 975 1039 1219 1256 1354 1366 2813 2856 2960 2987 3053", "structure_Å": "Ru1 0.00 0.00 1.49; C2 -2.87 3.64 1.52; H3 -3.36 4.34 2.21; C4 -2.73 2.22 1.92; C5 -3.92 1.38 1.75; H6 -3.83 0.34 2.13; H7 -4.87 1.83 2.07; C8 -1.46 1.69 2.35; H9 -1.55 0.77 2.98; H10 -0.74 2.43 2.72; Ru(s) 1.12 -1.29 -0.23; Ru(s) 1.10 1.50 -0.25; Ru(s) -1.45 1.53 0.12; Ru(s) -1.51 -1.32 0.07; Ru(s) -3.79 2.85 -0.21; Ru(s) -1.54 4.22 0.05; Ru(s) -3.78 0.12 -0.23"}}, "run_times": ["a search for a fragment's poses with the learned potential PET-MAD (66 atoms): 600 s on 16 vCPUs (AMD EPYC).", "a search for a step's saddles with the learned potential PET-MAD (66 atoms): 2,225 s on 16 vCPUs (Intel Xeon).", "rev-vdW-DF2 search for a saddle and its ends in our DFT code, with the learned potential PET-MAD choosing the steps, 2 runs (66 atoms): 228 to 624 s each on 16 vCPUs (AMD EPYC, Intel Xeon).", "rev-vdW-DF2 relaxation of a slab in our DFT code (56 atoms): 27 s on 16 vCPUs (AMD EPYC).", "rev-vdW-DF2 single point on a slab in our DFT code, with a search for lower electronic states, 3 runs (56 to 66 atoms): 19 to 386 s each on 16 vCPUs (AMD EPYC).", "r²SCAN+rVV10 single point on a slab in our DFT code, with a search for lower electronic states, 2 runs (56 to 66 atoms): 107 to 528 s each on 16 vCPUs (AMD EPYC, Intel Xeon).", "optB88-vdW single point on a slab in our DFT code, with a search for lower electronic states, 2 runs (56 to 66 atoms): 61 to 68 s each on 16 vCPUs (AMD EPYC, Intel Xeon).", "RPBE single point on a slab in our DFT code, with a search for lower electronic states, 2 runs (56 to 66 atoms): 29 to 41 s each on 16 vCPUs (AMD EPYC, Intel Xeon).", "searches for saddles and their ends with a learned potential, and not DFT (66 atoms): 27 s on one shared H100.", "rev-vdW-DF2 force constants of an adsorbate by finite differences in our DFT code, 2 runs (66 atoms): 688 to 1,129 s each on 16 vCPUs (Intel Xeon)."]}